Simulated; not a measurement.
{"fragment": "SiBr2N(CH3)2", "formula": "SiC2H6NBr2", "face": "C49-TiSi₂(021)", "about": "Part of a network of reactions for the thermal atomic layer deposition of TiSi2 on itself. The slab was cut from the crystal at rev-vdW-DF2's lattice (a = 3.537, b = 13.585, c = 3.572 Å), and is 8.6 Å thick, with its lowest 56% of atoms held and Si outermost. In rev-vdW-DF2 it had the lowest surface energy, by only 0.1%, of 34 endings of 9 low-index faces that aren't polar, each in its smallest cell, at chemical potentials midway between those of the film's equilibria with its two neighbouring solids. In rev-vdW-DF2's tests of this slab with Cl, CO and an adatom, a finer k-mesh than the energies' moved an energy of adsorption by up to 0.010 eV (0.7%), a wider cell (where the site was the same) by 0.01 eV (0.8%), and more held layers by 0.04 eV (3.3%), where the percentages are of those energies' mean size. By rev-vdW-DF2's static energies this ending would take up more Si even at the film's Si-poor limit, so a lone fragment here binds to a face that would probably be partly covered. The solid TiSi2 of a cycle's reactions is the usual form, against which this one's static energy is -0.015 eV an atom in rev-vdW-DF2. The film is taken to be this form of the crystal, though it may grow in another, or be amorphous.", "method": "Plane-wave PAW DFT. rev-vdW-DF2 made the structures and vibrations, from starts that learned potentials proposed, and r²SCAN+rVV10, optB88-vdW and RPBE are single points on those structures. optB88-vdW is close kin to rev-vdW-DF2, so their agreement shows little, and RPBE has no dispersion, so it binds large fragments too weakly. A star marks what is adsorbed. Each fragment is alone in its cell on a clean face, where a film that grows is crowded and rough. Energies are electronic, with no zero-point energy unless they say so. The slab is Ti30Si60, with its lowest 50 atoms held, in a cell of 1.36 nm² by 25 Å, with a dipole correction. Its k-mesh is 2×2 shifted for structures and 3×3 for energies, which are extrapolated from a Gaussian smearing of 0.2 eV. Each energy had a search for lower electronic states. rev-vdW-DF2's also tested for a magnet, and the other methods have spin only where it found one. Free molecules and solids were relaxed in rev-vdW-DF2 too, in cells and meshes of their own, and each method has one cutoff for them and the slab. Atoms count as bonded within 1.22 times the sum of their covalent radii plus 0.1 Å, and hollows of different stacking aren't told apart. Wavenumbers are with the slab held still, so by the reduced mass the stretch of a bond to one of its atoms is too low, by up to about half where that atom is much the lighter.", "search": "The learned potential PET-MAD relaxed 112 starts, which were made by docking it at random sites. It then tried 96 changes to the lowest. Another learned potential relaxed 144 more starts. DFT relaxed 5 of the proposed structures.", "known_errors": ["Against 9 binding energies of H, O and small molecules on Ru, Rh and Ir, derived from measurements, the mean absolute error was 0.33 eV (29% of the mean size) in rev-vdW-DF2, 0.49 (43%) in r²SCAN+rVV10, 0.33 (29%) in optB88-vdW and 0.29 (25%) in RPBE. In rev-vdW-DF2, all of them were too strong. RPBE's error is mostly that of NH₃ and two alkanes, which it binds too weakly or not at all. In rev-vdW-DF2, 7 differences between them of over 0.2 eV (0.61 on average) were 25% off, and 100% had the right sign. So rev-vdW-DF2 missed our pass mark (0.2 eV and 25%, with differences under 50% off and 85% right in sign). Trends between faces are barely tested. No measured case had a halogen, a precursor or a large ligand, or was on Mo or a compound.", "A random 75 early fragments were searched again, about three times as hard and from another seed. In rev-vdW-DF2 that found a state over 0.1 eV lower (3% of a mean formation energy) in 6 of them, by at most 0.8 eV. The larger ones among them had had about 50 to 65 starts on PET-MAD, where later ones have 112."], "first_starts_that_became_something_else_on_PET-MAD": {"SiBrN(CH3)2* + Br*": 32, "SiN(CH3)2* + 2 Br*": 11, "N(CH3)2* + 2 Br* + Si*": 1}, "formation_energy_eV": {"reaction": "2 CH4(g) + NH3(g) + SiH4(g) + 2 HBr(g) → SiBr2N(CH3)2* + 5.5 H2(g)", "rev-vdW-DF2": -1.4, "r²SCAN+rVV10": -1.18, "optB88-vdW": -1.45, "RPBE": 0.65, "range": "2.10 eV, 179% of their mean size (0.27 eV without RPBE)", "signs": "differ, but only by RPBE's"}, "in_rev-vdW-DF2": {"bonded": "N to 1 Si; Si to 1 Si and 1 Ti", "bonds_to_the_slab_Å": {"N5–Si(s)": [1.98], "Si10–Ti(s)": [2.6], "Si10–Si(s)": [2.81]}, "own_bonds_Å": {"C1–N5": 1.49, "N5–C6": 1.49, "N5–Si10": 1.94, "Si10–Br11": 2.31, "Si10–Br12": 2.37}, "bader_charge_e": -0.63, "bader_charges_e": {"C1": 0.28, "N5": -1.49, "C6": 0.28, "Si10": 1.32, "Br11": -0.62, "Br12": -0.58}, "work_function_eV": {"clean": 4.95, "with_it": 4.57}, "d_band_centre_of_the_bonded_atoms_when_clean_eV": 1.01, "largest_move_of_a_slab_atom_Å": 0.13, "wavenumbers_cm-1": "30 46 50 65 82 121 133 179 198 220 256 273 299 340 345 370 467 498 863 998 1070 1093 1139 1200 1384 1412 1418 1423 1440 1441 2931 2934 3007 3009 3031 3032", "poses_and_their_eV_above_it_on_the_structures_mesh": [["N to 1 Si; Si to 1 Si and 1 Ti", 0.0], ["N to 1 Si; Si to 2 Si and 1 Ti; Br to 1 Si", 0.09], ["N to 1 Si; Si to 1 Si", 0.29]], "structure_Å": "C1 0.00 0.00 2.60; H2 0.38 0.09 3.62; H3 -1.10 -0.06 2.61; H4 0.30 0.89 2.03; N5 0.53 -1.23 1.96; C6 0.07 -2.41 2.74; H7 0.39 -3.34 2.26; H8 -1.04 -2.40 2.76; H9 0.47 -2.37 3.76; Si10 2.39 -1.19 1.42; Br11 3.23 0.50 2.75; Br12 3.29 -2.95 2.73; Si(s) -0.07 -1.45 0.09; Ti(s) 2.34 -1.39 -1.17"}, "doubts": ["Some of these results are doubtful; see the notes after them."], "notes_on_the_results": {"doubts": ["In DFT 2 of its 5 starts didn't stay whole, and the lowest of those became SiBrN(CH3)2* + Br*, so this minimum may be a high and short-lived one, whose energy is no guide to how strongly the face binds it."]}, "run_times": ["a search for a fragment's poses with the learned potential PET-MAD (102 atoms): 771 s on 16 vCPUs (Intel Xeon).", "relaxations with a learned potential, and not DFT (102 atoms): 26 s on one shared H100.", "rev-vdW-DF2 relaxation of a slab, 6 runs (90 to 102 atoms): 52 to 312 s each on 16 vCPUs (AMD EPYC, Intel Xeon).", "rev-vdW-DF2 single point on a slab, with a search for lower electronic states, 4 runs (90 to 102 atoms): 31 to 538 s each on 16 vCPUs (AMD EPYC, Intel Xeon).", "r²SCAN+rVV10 single point on a slab, with a search for lower electronic states, 2 runs (90 to 102 atoms): 119 to 656 s each on 16 vCPUs (AMD EPYC, Intel Xeon).", "optB88-vdW single point on a slab, with a search for lower electronic states, 2 runs (90 to 102 atoms): 33 to 59 s each on 16 vCPUs (AMD EPYC).", "RPBE single point on a slab, with a search for lower electronic states, 2 runs (90 to 102 atoms): 44 to 143 s each on 16 vCPUs (AMD EPYC, Intel Xeon).", "rev-vdW-DF2 force constants of an adsorbate by finite differences in the DFT code, 2 runs (102 atoms): 1,536 to 1,950 s each on 16 vCPUs (Intel Xeon)."]}